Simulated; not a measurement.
{"formula": "Cs2Ni3InF12", "space_group": "R-3m", "property": "band gap", "method": {"name": "HSE06, without phonons or spin–orbit coupling", "program": "dft", "known_error": "In our tests HSE06 left no gap in two magnets that are measured to have one of about 1 eV or more."}, "notes": ["The calculation keeps the crystal's symmetry, so it could miss a gap that needs orbitals or charges to order, or atoms to pair.", "The remaining notes are on the crystal's structure and ground state.", "r²SCAN+U can choose the wrong magnetic order, or give one to a crystal that really has none."], "caution": "The crystal's structure or ground state is in some doubt; see the notes after the results.", "structure": {"cell": {"a": 7.237, "c": 18.59}, "sites": [["Cs", "6c", 0, 0, 0.3852], ["Ni", "9d", 0.5, 0, 0.5], ["In", "3a", 0, 0, 0], ["F", "18h", 0.1286, 0.8714, 0.1813], ["F", "18h", 0.1399, 0.8601, 0.94]], "relaxed_in": "r²SCAN+U (U = 2.4 eV on Ni)", "starting_structure": "a calculated one from the Alexandria database"}, "values": {"band_gap_eV": 0.0, "sizes_of_the_largest_moments_within_atomic_spheres_μB": {"Ni": 1.53}}, "ground_state": {"method": "r²SCAN+U", "program": "dft", "energy_above_hull_meV_per_atom": 0, "band_gap_eV": 0.0, "magnetic_order": "antiferromagnetic", "kind_of_order_is_decided_in_this_method": false}, "notes_on_the_results": {"notes": ["The bands touch, cross or nearly do, so any gap is under 0.05 eV.", "The band edges aren't followed once the gap has closed, so how far the bands overlap or have crossed is unknown.", "The remaining notes are on the crystal's structure and ground state.", "The magnetic order is undecided, since the lowest states are too close to rank with confidence.", "The crystal comes out as a metal with its U, which suits insulators: a U favours moments, and an order of charges or orbitals that would open a gap can be missed."]}, "run_times": {"this_property": ["HSE06 single point with band energies (36 atoms, 32 k-points, bands at 1 k-point, spin-polarised): 2.7 min on 32 vCPUs (Intel Xeon).", "PBEsol+U single point (36 atoms, 4 k-points, spin-polarised): 23 s on 4 vCPUs (Intel Xeon).", "HSE06 single point (36 atoms, 32 k-points, spin-polarised): 2.1 min on 32 vCPUs (Intel Xeon).", "Together these used 2.6 vCPU-hours."]}}